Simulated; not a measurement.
{"formula": "Mg8PdZn2", "space_group": "C2/m", "property": "relaxed structure and formation energy", "method": {"name": "r²SCAN", "program": "dft", "known_error": "On alloys and other crystals with few anions or none in our tests, it missed measured formation enthalpies by 0.05 eV per atom and volumes by 1.5% on average. Its competing phases and elements may have used any of our builds. Put on one zero, their energies agreed within 0.13 meV per atom in nine of ten, but about one magnetic run in fifty ended in another state."}, "notes": ["A learned potential took the relaxation's first steps, and DFT finished it. No distortion of lower symmetry was looked for, except any that an order of spins or orbitals brings, so the crystal may be unstable against one.", "The hull is built from a list of measured and predicted phases of these elements, in the same method. Most of those were relaxed by a learned potential and then loosely by DFT, which in a few left the potential's cell as it was.", "In our tests the cohesive energies of 22 transition metals missed by 0.4 eV per atom on average, and a compound carries its elements' errors in proportion.", "The states at the Fermi level are averaged over about 0.1 eV.", "A label such as Mg1 counts that element's sites, in the structure's order.", "The formation energy is relative to hcp Mg, fcc Pd (ferromagnetic in r²SCAN, unlike the real metal; the moments lower that metal by about 10 meV per Pd atom) and hcp Zn.", "Our list of phases has no other structure of this formula, so none was compared."], "values": {"formation_energy_eV_per_atom": -0.172, "energy_above_hull_meV_per_atom": 31, "cohesive_energy_eV_per_atom": 2.06, "band_gap_eV": 0.0, "states_at_fermi_level_per_eV_per_atom": 0.27, "unenhanced_sommerfeld_coefficient_mJ_per_K2_per_mol_of_atoms": 0.64, "density_g_per_cm3": 3.36, "volume_Å3_per_atom": 19.38, "magnetic_order": "none", "dimensions_of_bonding": 3, "is_polar": false, "nearest_neighbours_Å": {"Mg–Pd": 2.7, "Mg–Zn": 2.75}, "neighbours": {"Mg1": "1 Pd at 2.70 Å, 2 Zn at 2.77 Å and 6 Mg at 2.95 to 3.07 Å", "Mg2": "1 Pd at 2.72 Å, 3 Zn (1 at 2.75 and 2 at 2.94 Å) and 8 Mg at 3.03 to 3.31 Å", "Mg3": "3 Zn (1 at 2.81 and 2 at 2.97 Å) and 8 Mg at 3.03 to 3.13 Å", "Mg4": "2 Zn at 2.82 and 3.34 Å, 2 Pd at 2.82 Å and 8 Mg at 2.95 to 3.53 Å", "Pd": "8 Mg (2 at 2.70, 2 at 2.72 and 4 at 2.82 Å) [distorted cube]", "Zn": "10 Mg (9 at 2.75 to 2.97 and 1 at 3.34 Å)"}, "lowest_mixture_of_other_formulas": [{"formula": "Mg8PdZn3", "space_group": "P2", "share_of_atoms": 0.545, "formation_energy_eV_per_atom": -0.208, "structure_is_by_analogy": true}, {"formula": "Mg4PdZn", "space_group": "I422", "share_of_atoms": 0.273, "formation_energy_eV_per_atom": -0.331, "structure_is_from": "Alexandria"}, {"formula": "Mg", "share_of_atoms": 0.182}], "energy_above_that_mixture_meV_per_atom": 31}, "structure": {"cell": {"a": 15.182, "b": 4.582, "c": 6.711, "beta": 114}, "sites": [["Mg", "4i", 0.1032, 0, 0.436], ["Mg", "4i", 0.164, 0, 0.9274], ["Mg", "4i", 0.3169, 0, 0.7462], ["Mg", "4i", 0.4784, 0, 0.2213], ["Pd", "2a", 0, 0, 0], ["Zn", "4i", 0.3173, 0, 0.3283]], "relaxed_in": "r²SCAN", "before_relaxation": {"source": "a calculated one from the Alexandria database", "space_group": "C2/m", "cell": {"a": 15.525, "b": 4.628, "c": 6.618, "beta": 112.87}, "sites": [["Mg", "4i", 0.1014, 0, 0.4359], ["Mg", "4i", 0.1617, 0, 0.9311], ["Mg", "4i", 0.313, 0, 0.7403], ["Mg", "4i", 0.4799, 0, 0.2196], ["Pd", "2a", 0, 0, 0], ["Zn", "4i", 0.3195, 0, 0.322]]}}, "notes_on_the_results": {"notes": ["No moments survive from a start with parallel spins."]}, "run_times": {"relaxation_and_ground_state": ["The learned potential PET-MAD, first guess at the structure, which DFT may not use (11 atoms): 10 s on 4 vCPUs (Intel Xeon).", "r²SCAN single point, 2 runs (11 atoms): 11 s (160 k-points, light settings) and 14 s (48 k-points, spin-polarised) on 4 vCPUs (AMD EPYC).", "r²SCAN single point, 2 runs (11 atoms): 9 s (160 k-points, spin-polarised, light settings) and 11 s (432 k-points) on 16 vCPUs (AMD EPYC).", "r²SCAN relaxation, 2 runs (11 atoms): 12 s (200 k-points, 6 steps) and 20 s (432 k-points, 4 steps) on 16 vCPUs (AMD EPYC).", "r²SCAN single point with band energies (11 atoms, 243 k-points, bands at 282 k-points): 13 s on 16 vCPUs (AMD EPYC).", "Together these used 20 vCPU-minutes."]}}